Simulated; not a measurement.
{"formula": "Zr4NbAl3", "space_group": "I4/mcm", "property": "relaxed structure and formation energy", "method": {"name": "r²SCAN", "program": "dft", "known_error": "On alloys and other crystals with few anions or none in our tests, it missed measured formation enthalpies by 0.05 eV per atom and volumes by 1.5% on average. Its competing phases and elements may have used any of our builds. Put on one zero, their energies agreed within 0.13 meV per atom in nine of ten, but about one magnetic run in fifty ended in another state."}, "notes": ["A learned potential took the relaxation's first steps, and DFT finished it. No distortion of lower symmetry was looked for, except any that an order of spins or orbitals brings, so the crystal may be unstable against one.", "The hull is built from a list of measured and predicted phases of these elements, in the same method. Most of those were relaxed by a learned potential and then loosely by DFT, which in a few left the potential's cell as it was.", "In our tests the cohesive energies of 22 transition metals missed by 0.4 eV per atom on average, and a compound carries its elements' errors in proportion.", "The states at the Fermi level are averaged over about 0.1 eV.", "A label such as Al1 counts that element's sites, in the structure's order.", "The formation energy is relative to ω-Zr (lower in r²SCAN than its usual form), bcc Nb and fcc Al.", "r²SCAN can give a metal moments that are too large, or that the real one lacks, and can choose the wrong order."], "caution": "Some of these results are doubtful; see the notes after them.", "values": {"formation_energy_eV_per_atom": -0.429, "energy_above_hull_meV_per_atom": 19, "cohesive_energy_eV_per_atom": 5.42, "band_gap_eV": 0.0, "states_at_fermi_level_per_eV_per_atom": 0.62, "unenhanced_sommerfeld_coefficient_mJ_per_K2_per_mol_of_atoms": 1.47, "density_g_per_cm3": 5.61, "volume_Å3_per_atom": 19.93, "magnetic_order": "antiferromagnetic", "kind_of_order_is_decided_in_this_method": true, "net_moment_μB_per_formula_unit": 0.0, "dimensions_of_bonding": 3, "is_polar": false, "nearest_neighbours_Å": {"Al–Al": 2.66, "Nb–Nb": 2.66, "Nb–Al": 2.79, "Zr–Al": 2.91}, "neighbours": {"Zr": "6 Al at 2.91 to 3.08 Å, 7 Zr at 3.05 to 3.67 Å and 2 Nb at 3.43 Å", "Nb": "2 Nb at 2.66 Å, 4 Al at 2.79 Å and 8 Zr at 3.43 Å", "Al1": "2 Al at 2.66 Å and 8 Zr at 2.91 Å", "Al2": "2 Nb at 2.79 Å and 8 Zr (2 at 2.93, 2 at 2.95 and 4 at 3.08 Å)"}, "lowest_mixture_of_other_formulas": [{"formula": "Zr4Al3", "space_group": "P6/mmm", "share_of_atoms": 0.875, "formation_energy_eV_per_atom": -0.512, "structure_is_from": "the Materials Project"}, {"formula": "Nb", "share_of_atoms": 0.125}], "energy_above_that_mixture_meV_per_atom": 19}, "structure": {"cell": {"a": 10.957, "c": 5.311}, "sites": [["Zr", "16k", 0.0806, 0.2224, 0], ["Nb", "4b", 0, 0.5, 0.25], ["Al", "4a", 0, 0, 0.25], ["Al", "8h", 0.1582, 0.6582, 0]], "relaxed_in": "r²SCAN", "before_relaxation": {"source": "a guess, made by putting other elements into another crystal's structure, and relaxing or resizing it with learned potentials", "space_group": "I4/mcm", "cell": {"a": 10.923, "c": 5.362}, "sites": [["Zr", "16k", 0.0808, 0.2223, 0], ["Nb", "4b", 0, 0.5, 0.25], ["Al", "4a", 0, 0, 0.25], ["Al", "8h", 0.1584, 0.6584, 0]]}}, "notes_on_the_results": {"notes": ["Learned potentials relaxed some other structures of this formula and put them higher, and DFT didn't calculate them, so one may still be lower. The nearest is in space group C2/m, and is estimated to lie about 50 meV per atom higher.", "The relaxed crystal is itself among the listed phases, one built by analogy with a form of Zr₄NbGa₃."]}, "run_times": {"relaxation_and_ground_state": ["The learned potential PET-MAD, first guess at the structure, which DFT may not use (16 atoms): 9 s on 4 vCPUs (AMD EPYC).", "r²SCAN single point, 2 runs (16 atoms): 12 s (160 k-points, light settings) and 16 s (45 k-points, spin-polarised) on 4 vCPUs (AMD EPYC).", "r²SCAN single point, 33 runs (spin-polarised): from 10 s to 66 s (both of those: 16 atoms, 160 k-points, light settings) on 16 vCPUs, summing to 16 min.", "r²SCAN relaxation, 2 runs (spin-polarised): 26 s (32 atoms, 72 k-points, 4 steps) and 27 s (16 atoms, 160 k-points, 5 steps) on 16 vCPUs (AMD EPYC).", "r²SCAN single point with band energies (32 atoms, 160 k-points, bands at 66 k-points, spin-polarised): 62 s on 16 vCPUs (Intel Xeon).", "Together these used 4.8 vCPU-hours."]}}